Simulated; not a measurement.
{"formula": "FrKAt2", "space_group": "R-3m", "property": "refractive index and optical absorption", "method": {"name": "r²SCAN with spin–orbit coupling, by independent particles, with the shift that would give HSE06's gap without the coupling, and without excitons, local fields or phonons", "program": "dft", "known_error": "In our tests it missed 15 measured gaps of compounds of Tl, Pb or Bi by 0.4 eV on average, mostly too low, and eight refractive indices were 4% too high."}, "notes": ["Each transition is smeared by 0.1 eV, which limits how well an onset is placed.", "The onsets rest on HSE06's gap, which is too narrow in such halides, and leave out excitons, which lower a real edge and so take back part of that error. In our tests on five, that gap lay from 1.5 eV under the measured edge of absorption to 0.3 above it.", "The remaining notes are on the crystal's structure and ground state.", "Nearly all the compounds of At and Fr from which the hull is built are copies of like elements' compounds, so a missing competing phase is likelier than usual.", "Spin–orbit coupling, left out unless a result names it, is strong in At. In our r²SCAN tests it raised four astatides' formation energies by 0.2 eV per At atom, lowered KAtF₄'s by as much, and narrowed the astatides' gaps by up to 0.9 eV.", "The gap in r²SCAN+rVV10 is typically 20 to 30% too narrow, by our tests.", "With spin–orbit coupling a gap in r²SCAN+rVV10 is usually too narrow, so it needn't be nearer the real one than the gap without."], "values": {"refractive_index_at_long_wavelengths": 1.85, "electronic_permittivity": 3.42, "refractive_index_at_589_nm": 1.93, "refractive_index_at_589_nm_by_polarisation": {"across c": 1.92, "along c": 1.94}, "birefringence_at_long_wavelengths": 0.014, "birefringence_at_589_nm": 0.019, "abbe_number": 12, "onset_of_direct_absorption_at_1_per_μm_eV": 2.96, "onset_above_band_gap_eV": 0.03, "onset_of_direct_absorption_at_10_per_μm_eV": 4.29, "direct_absorption_at_589_nm_per_μm": 0, "efficiency_of_an_ideal_solar_cell_0.5_μm_thick_by_direct_absorption_percent": 4.9}, "structure": {"cell": {"a": 5.302, "c": 26.71}, "sites": [["Fr", "3a", 0, 0, 0], ["K", "3b", 0, 0, 0.5], ["At", "6c", 0, 0, 0.2396]], "relaxed_in": "r²SCAN+rVV10", "starting_structure": "a guess, made by putting other elements into another crystal's structure, with its cell estimated from like compounds, by learned potentials and a fit to DFT's volumes"}, "ground_state": {"method": "r²SCAN+rVV10", "program": "dft", "energy_above_hull_meV_per_atom": 37, "magnetic_order": "none"}, "notes_on_the_results": {"notes": ["Every transition is moved up by 0.32 eV, which without the coupling would make the least direct gap 3.76 eV, as in HSE06. The coupling narrows r²SCAN's least direct gap by 0.84 eV, to 2.61 eV, which the shift makes 2.93 eV. It narrows r²SCAN's band gap by 0.84 eV, and the same change turns the 3.76 eV in HSE06 into 2.93 eV.", "The polarisations' onsets lie close together: their spread, from where one reaches 1 per μm to where all do, is 0.03 eV.", "Up to 10 eV, the mean ε₂, smoothed by 0.1 eV, has peaks of 4.1 at 5.5 eV and 4.2 at 7.3 eV.", "Sunlight (AM1.5G) offers 2.3 mA/cm² above the band gap of 2.93 eV, of which a film 500 nm thick on a mirror, with no reflection at its front, absorbs 2.0. With only the radiative loss of a perfect absorber with that gap, a film's efficiency would be 4.9%.", "Without the coupling, by the same functional and shift, absorption would reach 1 per μm at 3.78 eV, which is 0.02 eV above its band gap of 3.76 eV; the index at 589 nm would be 1.87; the Abbe number would be 19.5; a film's efficiency would be 0.3%."]}, "run_times": {"this_property": ["r²SCAN single point, 2 runs (4 atoms): 6 s (49 k-points) and 14 s (196 k-points) on 4 vCPUs (Intel Xeon).", "r²SCAN single point with band energies, 2 runs (4 atoms, 49 k-points): 7 s (bands at 3 k-points) and 13 s (bands at 35 k-points) on 4 vCPUs (Intel Xeon).", "HSE06 single point with band energies (4 atoms, 36 k-points, bands at 2 k-points): 28 s on 16 vCPUs (Intel Xeon).", "r²SCAN+SOC single point with band energies (4 atoms, 49 k-points, with a search for the band edges over many further k-points): 39 s on 16 vCPUs (Intel Xeon).", "r²SCAN+SOC single point with independent-particle optics (4 atoms, 108 k-points, 6,912-point k-mesh for the optics, 72 empty bands): 40 min on 16 vCPUs (Intel Xeon).", "r²SCAN single point with independent-particle optics (4 atoms, 108 k-points, 6,912-point k-mesh for the optics, 36 empty bands): 2.3 min on 16 vCPUs (Intel Xeon).", "r²SCAN single point with independent-particle optics (4 atoms, 108 k-points, 36 empty bands, k·p interpolation between the k-points): 5.4 min on 4 vCPUs (Intel Xeon).", "Together these used 12 vCPU-hours."]}}